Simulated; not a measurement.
{"formula": "Ca8Pd2Sn", "space_group": "C2/m", "property": "optical response and colour of a metal", "method": {"name": "r²SCAN", "program": "dft", "known_error": "In our tests on 21 metals, its reflectance near 633 nm missed the measured one by 4 percentage points in the median, but by 19 to 28 in copper, TiN and AuAl₂, and in an earlier test by 38 in VN."}, "notes": ["The spectrum is that of independent particles, without local fields or spin–orbit coupling. The free electrons' damping isn't calculated, but taken as 0.1 eV. The transitions between bands are smeared by 0.1 eV, and their lifetimes, which would smooth peaks and dips, are left out.", "A reflectance is a flat surface's at normal incidence, and the colour is that of its mirror reflection in daylight. They and ε are means over polarisations. The film is free-standing and has that mean ε, and the sunlight is AM1.5G. The sphere is far smaller than the wavelength, and a value for a range is a mean over photon energy.", "The lowest plasmon is taken as the first energy at which ε₁ rises through zero with an ε₂ under 2, or under 5 if that zero is sharp. The strongest peak of energy loss can lie far higher. Over 8 eV ε₁ often grazes zero, so the plasmon can be many eV wide, and another zero could have counted. Its energy hasn't been tested against measurement."], "structure": {"cell": {"a": 9.272, "b": 13.584, "c": 5.602, "beta": 103.86}, "sites": [["Ca", "4g", 0, 0.243, 0], ["Ca", "4i", 0.3754, 0, 0.1941], ["Ca", "8j", 0.1944, 0.1321, 0.5813], ["Pd", "4h", 0, 0.3167, 0.5], ["Sn", "2a", 0, 0, 0]], "relaxed_in": "r²SCAN", "starting_structure": "a calculated one from the Alexandria database"}, "values": {"unscreened_plasma_energy_of_free_electrons_eV": 2.42, "least_unscreened_plasma_energy_over_polarisations_eV": 1.97, "polarisation_of_plasmon_and_onset": "in the direction in which the crystal conducts best", "lowest_plasmon_eV": 9.65, "interband_onset_eV": null, "reflectance_percent": {"450 nm": 45, "550 nm": 53, "633 nm": 59, "650 nm": 59}, "permittivity_at_633_nm": {"ε1": -5.8, "ε2": 11}, "interband_ε2": {"0.5 eV": 48, "0.75 eV": 40, "1 eV": 30, "1.25 eV": 26, "1.5 eV": 18, "2 eV": 10, "3 eV": 5.6, "5 eV": 4.1}, "plasmonic_quality_−ε1/ε2_at_633_nm": 0.53, "colour_CIELAB": {"L*": 78, "a*": 1, "b*": 9, "C*": 9}, "sunlight_absorbed_by_an_opaque_piece_percent": 42, "daylight_through_a_10_nm_film_percent": 43, "width_of_hyperbolic_range_eV": 0.0, "absorption_of_a_small_sphere_in_water_um2_per_um3": {"400 to 700 nm": 35, "700 to 1350 nm": 6.7}, "mean_interband_ε2_from_800_to_2500_nm": 32}, "ground_state": {"method": "r²SCAN", "program": "dft", "energy_above_hull_meV_per_atom": 78, "magnetic_order": "none"}, "notes_on_the_results": {"notes": ["The free electrons' plasma energy is 2.42 eV (2.7 at 20° from a, 2.5 at 34° from c and 2.0 along b). The plasmon is given for light polarised in the direction in which the crystal conducts best. That polarisation's ε₁ first rises through zero at 3.95 eV, but with an ε₂ of 4.7 that is too damped to count as a plasmon. With such a loss a zero counts only if its width is under a fifth of its energy, and this one's width is more than that energy. The lowest zero that is sharp, or has little loss, is the plasmon at 9.65 eV.", "For light polarised in the direction in which the crystal conducts best, the ε₂ of the transitions between bands is already over 1 at 0.3 eV, the lowest energy that is looked at, so no onset is given. A clear window, in which it stays under 1 just above the plasmon, is looked for only where the plasmon lies under 5 eV.", "At 633 nm, depending on the polarisation, the reflectance runs from 56 to 63%, a contrast of 7 points.", "The absorption of a small sphere of it in water has no strong, clear peak between 0.5 and 5 eV, but rises to 92 μm² per μm³ by 5 eV. The sphere's plasmon needs ε₁ near −3.5 and a small ε₂.", "From 3.50 eV to 4.36 eV, ε₁ is negative for one polarisation and positive for another, and that is the widest of several such stretches. But to count as hyperbolic it has to be larger in size than ε₂ in both, and no such range is 0.05 eV wide. Within that stretch it comes nearest at 4.00 eV, where ε is −2.1 + 4.2i at 4° from c and 0.81 + 4.7i nearly perpendicular to the bc plane."]}, "run_times": {"this_property": ["r²SCAN single point with independent-particle optics (11 atoms, 200 k-points, 100-point k-mesh for the optics, 208 bands, k·p interpolation between the k-points): 37 s on 16 vCPUs (AMD EPYC)."]}}